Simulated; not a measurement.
{"property": "XPS core-level shifts at a defect", "host": "monoclinic HfO₂", "formula": "HfO2", "space_group": "P2_1/c", "defect": "La on a site of Hf next to Si on a site of Hf", "symbol": "La_Hf–Si_Hf(-1)", "charge": -1, "series": ["Core-level shifts of Si in monoclinic HfO₂", "Core-level shifts of the host's atoms around a guest on a site of Hf next to Si on a site of Hf in monoclinic HfO₂"], "method": "Every value is calculated by DFT, and not measured, in the plane-wave PAW program VASP 6.6.1. The cell has 144 sites, on a lattice from r²SCAN in our DFT code, with one mean-value k-point, a cutoff of 410 eV and the PAW files Hf_sv_GW, La, O and Si_GW. The start is the lowest state of this charge in an earlier search of many sites, shapes and spins, in r²SCAN and HSE06. Its relaxation is in the meta-GGA r²SCAN, as a closed shell. That state's bonds, charges and core levels are used to choose at most three atoms, within 5.5 Å of the defect. On that structure, r²SCAN, the screened hybrid HSE06 and the GGA PBEsol give each one's binding energy as the difference of two total energies (ΔSCF), without and with a whole core hole. Its electron leaves the cell, the valence electrons relax, and the atoms and the other core electrons are held. The hole has no spin, and there is no spin–orbit coupling. Such an energy holds a constant of the PAW file, so only its shift is given, from a reference in the same supercell. Our own code aligns each cell with the perfect one by its far atoms' core levels, and takes out the potential of a charged defect's images, as Kumagai and Oba's point charges (Phys. Rev. B 89, 195205) in the crystal's calculated static permittivity. Bader charges are from critic2, with the smooth valence density summed in the whole density's basins, so they can differ from all-electron ones. The warm-ups start from neutral atoms' density, which in a charged cell draws a harmless warning from VASP's mixer (BRMIX).", "definitions": "A positive shift is to a higher binding energy. It's that between two peaks of one sample, with one Fermi level, in the limit of few defects. A defect that moves the Fermi level also moves all the peaks together, which isn't counted. A charged defect's own potential is counted, with no screening by free carriers or by a nearby defect of the other sign. The initial-state part is from the Kohn–Sham core level in the ground state, and the screening part is the rest, which is negative where the electrons screen the hole better than at the reference. The final state is the one that an SCF with a closed shell reached, and there are no satellites, widths or intensities. Few atoms lie beside a dilute defect, so a shift doesn't show that its peak could be seen. A small v is a vacancy.", "lab_check": "This method missed its lab check, whose mark was a mean miss of 25%. On 36 shifts of a host's atom with one or two known bonds changed, r²SCAN's mean miss was 0.63 eV, or 56% of the measured shifts' mean size (59% in HSE06 and 52% in PBEsol). Of the 34 that were measured at 0.3 eV or more, it gave 33 the right sign and 1 almost no shift, but it gave the smaller shift of Si–H in silicon the wrong sign. All are lines of O, C, Si, Ge or As, so no metal's line was checked, and none was measured at a lone defect in a bulk crystal. They are of the same bond at a surface, at an interface or in a film, where its strain, screening and charge differ. Our shift was too large in 13 of the 14 where our defect was charged (mostly O–H), and too small in 15 of the 22 where it was neutral. On 6 shifts between two forms of a guest, mostly in heavily doped or implanted samples, r²SCAN's mean miss was 2.55 eV (89%), with every sign right. Most of that miss is from two shifts in SiO₂ between forms of opposite charge, which it made about 2.5 times too large.", "known_error": "In our tests in r²SCAN, a cell about twice as large moved 35 shifts at 16 charged defects by a mean 0.02 eV (1.5% of their mean size) and at most 0.08, and 12 shifts at 6 neutral ones by a mean 0.04 eV (6%) and at most 0.15, at a deep defect in silicon. A cutoff of 600 eV with harder PAW files for the light elements moved 20 shifts by a mean 0.01 eV (0.7%). Like atoms' core levels in the perfect cells differ by up to 0.04 eV, and mostly by under 0.01, so a shift of under 0.1 eV means little. Searching 61 defects again, with three times the random moves, found a lower state at 7 of their 183 stable charges (4%).", "notes": ["La's own line isn't given, as charge that falls into its 4f shell splits that line.", "In our tests on a few gas molecules, the frozen core of this PAW file for Si made Si 2p shifts about 10% larger than all-electron ΔSCF's in PySCF with bonds to F or Cl, and about 20% with bonds to O."], "lines": [{"line": "Si 2p", "atom": "Si2", "which": "the defect's own Si", "neighbours_in_r²SCAN": "4 O at 1.63 to 1.70 Å", "Bader_charge_in_r²SCAN_e": 3.17, "against": "the line of Si_Hf(0) in the same crystal", "shift_eV": {"r²SCAN": -0.34, "HSE06": -0.36, "PBEsol": -0.33}, "agreement_between_methods": "The three methods agree on the sign. They span 0.03 eV, or 9% of their mean size.", "parts_in_r²SCAN_eV": {"initial_state": -0.39, "screening": 0.05}, "alignment_and_images_included_in_r²SCAN_eV": -0.09, "reference_sites_in_r²SCAN": [{"neighbours": "4 O at 1.64 to 1.73 Å", "Bader_charge_e": 3.15}]}, {"line": "O 1s", "atom": "O5", "which": "the O whose bonds the defect changes most, or one of several such, which is on or near a site of its own, 1.7 Å from the nearest part of the defect", "neighbours_in_r²SCAN": "1 Si at 1.67 Å, 1 Hf at 2.13 Å and 1 La at 2.38 Å", "Bader_charge_in_r²SCAN_e": -1.49, "against": "the line of O on the same kind of site in the perfect crystal", "shift_eV": {"r²SCAN": 0.48, "HSE06": 0.47, "PBEsol": 0.43}, "shift_from_the_mean_line_of_all_its_sites_eV": {"r²SCAN": 0.23, "HSE06": 0.21, "PBEsol": 0.19}, "agreement_between_methods": "The three methods agree on the sign. They span 0.05 eV, or 11% of their mean size.", "parts_in_r²SCAN_eV": {"initial_state": 0.19, "screening": 0.29}, "alignment_and_images_included_in_r²SCAN_eV": -0.15, "reference_sites_in_r²SCAN": [{"share": 0.5, "neighbours": "4 Hf at 2.14 to 2.25 Å", "Bader_charge_e": -1.35, "shift_from_the_mean_eV": 0.24}, {"is_this_atom's": true, "share": 0.5, "neighbours": "3 Hf at 2.04 to 2.14 Å", "Bader_charge_e": -1.29, "shift_from_the_mean_eV": -0.24}]}, {"line": "O 1s", "atom": "O15", "which": "of the O at and around the defect, the one with the largest initial-state shift, which is on or near a site of its own, 3.2 Å from the nearest part of the defect", "neighbours_in_r²SCAN": "3 Hf at 2.02 to 2.14 Å", "Bader_charge_in_r²SCAN_e": -1.29, "against": "the line of O on the same kind of site in the perfect crystal", "shift_eV": {"r²SCAN": -1.19, "HSE06": -1.23, "PBEsol": -1.14}, "shift_from_the_mean_line_of_all_its_sites_eV": {"r²SCAN": -0.94, "HSE06": -0.97, "PBEsol": -0.9}, "agreement_between_methods": "The three methods agree on the sign. They span 0.09 eV, or 8% of their mean size.", "parts_in_r²SCAN_eV": {"initial_state": -1.14, "screening": -0.05}, "alignment_and_images_included_in_r²SCAN_eV": -0.14, "reference_sites_in_r²SCAN": [{"is_this_atom's": true, "share": 0.5, "neighbours": "4 Hf at 2.14 to 2.25 Å", "Bader_charge_e": -1.35, "shift_from_the_mean_eV": 0.24}, {"share": 0.5, "neighbours": "3 Hf at 2.04 to 2.14 Å", "Bader_charge_e": -1.29, "shift_from_the_mean_eV": -0.24}]}], "structure_in_r²SCAN": {"shape": "One La lies 0.30 Å from a 7-fold site of Hf, with 8 O at 2.22 to 3.00 Å. One Si lies 0.55 Å from a 7-fold site of Hf, with 4 O at 1.63 to 1.70 Å. Those two atoms are 3.09 Å apart.", "largest_force_eV_per_Å": 0.03, "triplet_above_the_closed_shell_at_this_structure_and_k_point_eV": 4.71, "nearest_and_most_shifted_atoms": {"columns": "atom, x, y and z (Å from the defect's middle), Bader charge (e), and initial-state shift (eV; Hf 4f, O 1s and Si 2p) from its own site in the perfect crystal, or for one of the defect's own atoms from its reference", "rows": ["La1 -0.877 0.101 -1.265 +2.15 –", "Si2 0.878 -0.101 1.265 +3.17 -0.39", "O3 -0.370 0.896 0.951 -1.48 +0.06", "O4 0.162 -1.459 1.910 -1.49 +0.32", "O5 1.106 -0.751 -0.257 -1.49 +0.19", "O6 1.881 0.912 2.199 -1.51 +0.31", "O7 0.139 1.962 -1.919 -1.29 -0.59", "O8 -1.926 -1.361 -2.686 -1.34 -0.32", "O9 -2.265 -1.400 0.101 -1.34 -0.24", "O10 -2.272 1.357 -2.898 -1.35 -0.42", "O11 -2.710 1.419 -0.111 -1.35 -0.44", "O12 2.614 -1.413 2.781 -1.32 -0.67", "O13 2.616 1.534 -0.294 -1.30 -0.72", "O14 0.898 -1.403 -3.163 -1.33 +0.12", "O15 3.405 -1.514 -0.140 -1.29 -1.14", "Hf16 0.974 -2.334 3.688 +2.64 -0.23", "Hf17 3.601 -2.740 1.460 +2.64 -0.58", "Hf18 1.861 2.920 -1.619 +2.62 -0.58"]}, "references": {"Si_Hf(0)": "One Si lies 0.52 Å from a 7-fold site of Hf, with 4 O at 1.64 to 1.73 Å."}, "primitive_cell_Å": ["5.1136 0.0000 -0.0068", "0.0000 5.1816 0.0000", "-0.8647 0.0000 5.2237"], "supercell_matrix": [[-1, 2, -1], [1, 2, 1], [2, -1, -1]], "nearest_image_Å": 12.4}, "run_times": ["r²SCAN relaxation in VASP, with core levels and a triplet's single point, 2 runs (144 atoms): 533 to 884 s each on 16 vCPUs (Intel Xeon).", "r²SCAN relaxation of the perfect cell in VASP, with core levels and Bader charges (144 atoms): 341 s on 16 vCPUs (AMD EPYC).", "r²SCAN single point in VASP, and its Bader charges in critic2, 3 runs (144 atoms): 196 to 326 s each on 16 vCPUs (AMD EPYC, Intel Xeon).", "r²SCAN single points without a core hole and with each, in VASP, from a semilocal warm-up, 3 runs (144 atoms): 379 to 1,215 s each on 16 vCPUs (AMD EPYC).", "HSE06 single point without a core hole, in VASP, from a semilocal warm-up, 3 runs (144 atoms): 1,096 to 2,164 s each on 16 vCPUs (AMD EPYC, Intel Xeon).", "HSE06 single point with a core hole, in VASP, from a semilocal warm-up, 6 runs (144 atoms): 1,254 to 2,814 s each on 16 vCPUs (AMD EPYC, Intel Xeon).", "PBEsol single points without a core hole and with each, in VASP, from a semilocal warm-up, 3 runs (144 atoms): 199 to 952 s each on 16 vCPUs (AMD EPYC, Intel Xeon).", "PBEsol single point without a core hole, in VASP, from a semilocal warm-up (144 atoms): 222 s on 16 vCPUs (AMD EPYC)."]}